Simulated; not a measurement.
{"defect": "interstitial H", "place": "2.9 Å into the Ge from interface 1, Ge(111) under GeO₂", "stack": "GeO₂ on Ge(111)", "series": ["interstitial H in a stack of GeO₂ on Ge(111), by its depth at interface 1, Ge(111) under GeO₂"], "model": "The clean cell has 187 atoms and is 12.0 × 10.6 Å in the plane. It repeats 16 Å of Ge and 12 Å of amorphous GeO₂, with no vacuum. In the plane the Ge has r²SCAN's lattice constant (a = 5.677 Å). The film is one small, fully bonded network of about 3.7 g/cm³, which stands in for the glass. The channel's atoms with one, two and three bonds to O number 7, 0 and 1 at interface 1, and 7, 0 and 1 at interface 2. The cell is one of 48 networks that were annealed by switching bonds under a model of springs, with four H atoms on chosen sorts of site. The learned potential PET-MAD relaxed the lowest, and r²SCAN chose among eight for a low energy, a clean gap, a small field in the channel and a usual density. The cell was aged until 47 anneals and pushes with PET-MAD proposed nothing that r²SCAN put 0.01 eV lower. r²SCAN then relaxed its atoms and its period. A real interface has many local structures, and this is only one.", "method": "Plane-wave PAW DFT in our DFT code, with waves that fade out about a cutoff of 510 eV and end at 561, the one k-point (¼, ¼, ¼) and 0.01 eV of Gaussian smearing. The meta-GGA r²SCAN and the screened hybrid HSE06 each relaxed all the atoms, at a fixed lattice. The learned potential PET-MAD, which knows no charge, relaxed 60 starts near this site and proposed 20 forms. Rough neutral single points, and then the relaxed states' orbitals, suggested which charges could be stable with the Fermi level between about -0.3 and 1.1 eV on HSE06's scale below. No charge past ±4 was tried, nor past ±2 in a cell that differs from the clean one only by an O atom or an added H. r²SCAN relaxed the likeliest forms, and some that were built by rule, with the charge +1, 0 or −1. In each charge that it held, it also relaxed any new form among the lowest two that another learned potential found from those forms and 32 or more distortions. That search had two rounds, whose starts and forms are counted together, repeats included. The second had more and other distortions, and handed up to twice as many forms to r²SCAN. HSE06 relaxed the lowest of them and further starts, with the charge +1, 0 or −1. Each charge's lowest state was then solved again, in every functional, with a free spin and a search for lower electronic states. A charge counts only if it stays at the defect. Its periodic images are removed by this study's own solution of Komsa and Pasquarello's model, with a Gaussian charge and a fitted dipole between layers of calculated permittivity, lined up at the far atoms. As a check, HSE06 relaxed each state again in a cell of twice the area, without that search. A layer's band edges are calculated apart, in the same functional on a k-mesh, and lined up by the potential at its inner atoms. They are the bulk material's, and lack a thin layer's confinement, though a monolayer's are those of the lone sheet. A crystal's have r²SCAN's shift from spin–orbit coupling, which nothing else has, and a glass's lie in the tails of its bands. No energy has vibrations or temperature.", "known_errors": "Against 10 measured levels of dangling bonds at Si and SiC under SiO₂, HSE06 was 0.58 eV off on average (28% of the gap). That failed our check, as it did no better between like cases than predicting no change. On Si its +1/0 levels were on average 0.31 eV too low (28%), and its 0/−1 levels 0.13 eV too high (12%). On SiC those of a C adatom over a second-layer C, which may not be the measured centre, were 2.01 eV too high (62%). Against 46 measured levels of main-group defects in bulk crystals, placed in the middle of such stacks' channels, HSE06 gave a value for 43, and was 0.13 eV off on average (7% of the gap). That missed our marks, but beat predicting no change between like cases. Against 24 measured levels of transition metals placed likewise, HSE06 was 0.18 eV off on average (13% of the gap). That passed our check. Against 9 measured levels in insulators, which are less surely assigned, HSE06 gave a value for 7, and was 0.54 eV off on average (8% of the insulator's calculated gap), mostly too low. That missed our marks, but beat predicting no change between like cases. Against 36 measured valence offsets at insulators, HSE06 was 0.73 eV off on average (36% of their size), mostly too low. That missed our marks, but beat predicting no change between like cases. HSE06's isotropic hyperfine couplings were a median of 22% from 9 measured ones. That missed our marks, but beat predicting no change between like cases. This stack's HSE06 barrier for holes from Ge into amorphous GeO₂, as a mean over its interfaces, is 0.59 eV (15%) under the median of 3 laboratories' measurements, which span 0.9 eV. A 4×4 k-mesh moved r²SCAN's formation energies of seven defects by up to 0.03 eV (about 1%) in a stack on Si that is 12 Å wide, and a Si vacancy's by 0.18 eV (about 5%) in one of 11 Å. The search for forms had one round unless the method says two, and it can miss a lower one, above all in a glass. After one round, a harder search put some charge over 0.1 eV lower in r²SCAN in 18 of 70 random defects, by 0.55 eV on average (19% of those formation energies) and up to 1.3. After two, a third round did so in 8 of 50 others, by 0.47 eV on average (23% of those formation energies) and up to 1.0. A state with fewer than two unpaired electrons had our DFT code's light search for lower electronic states, and its standard one lowered none of 180 such states. In 139 defects, VASP's r²SCAN levels on the same structures differed by 0.02 eV on average (0.8% of the first layer's HSE06 gap).", "notes": ["In charge +1 it lies 1.5 Å into the Ge from interface 1, Ge(111) under GeO₂."], "conventions": "Edges, levels and orbitals count from each functional's own valence edge of Ge, where that layer comes nearest to the defect. A formation energy has the Fermi level there, and exchanges atoms with H₂ molecules. Atoms keep their numbers in the clean stack. The near atoms' places count from the defect's centre, with z across the layers. Each is at its periodic image nearest that, so a bond may cross the cell's edge. An IAO charge is an atom's charge in our DFT code's intrinsic atomic orbitals. A distortion includes any shift of whole layers against each other, which so small a cell can exaggerate.", "band_edges_eV": {"HSE06": {"Ge": {"valence": 0.0, "conduction": 0.67}, "amorphous GeO₂": {"valence": -3.28, "conduction": 1.91}}, "HISS": {"Ge": {"valence": 0.0, "conduction": 0.93}, "amorphous GeO₂": {"valence": -3.77, "conduction": 2.51}}, "TASK": {"Ge": {"valence": 0.0, "conduction": 0.73}, "amorphous GeO₂": {"valence": -2.86, "conduction": 2.37}}, "r²SCAN": {"Ge": {"valence": 0.0, "conduction": 0.26}, "amorphous GeO₂": {"valence": -2.62, "conduction": 1.32}}, "G₀W₀ from HSE06, in the bulk crystal, on HSE06's scale, with no like correction to the defect's levels": {"known_error": "G₀W₀'s edges aren't shown to be better than the hybrids'.", "Ge": {"valence": -0.51, "conduction": 0.27}}}, "lowest held charges as the Fermi level rises through the gap of Ge": {"HSE06": ["+1", "0", "−1"], "HISS": ["+1", "0", "−1"], "TASK": ["0", "−1"], "r²SCAN": ["+1", "−1"]}, "charge_transition_levels": [{"charges": "+1/0", "eV": {"HSE06": 0.33, "HISS": 0.38, "TASK": -0.17, "r²SCAN": 0.18}, "against Ge": {"in the gap": ["HSE06", "HISS", "r²SCAN"], "under the valence edge": ["TASK"]}, "in_HSE06": {"both_charges_can_be_the_lowest": true, "mass_weighted_distortion_angstrom_root_u": 23.7, "note": "The two charges differ in their bonds, so the distortion and any relaxation energy include that rebonding, which may have a barrier.", "from the edges of Ge, eV": {"over_valence": 0.33, "under_conduction": 0.34}, "from the edges of amorphous GeO₂, eV": {"over_valence": 3.6, "under_conduction": 1.58}, "at the fixed atoms of charge 0": {"vertical_level_eV": -0.32, "relaxation_energy_eV": 0.65}, "eV in a cell of twice the area": 0.26}}, {"charges": "+1/−1", "eV": {"HSE06": 0.33, "HISS": 0.51, "TASK": 0.08, "r²SCAN": 0.16}, "against Ge": {"in the gap": ["HSE06", "HISS", "TASK", "r²SCAN"]}}, {"charges": "0/−1", "eV": {"HSE06": 0.33, "HISS": 0.63, "TASK": 0.32, "r²SCAN": 0.14}, "against Ge": {"in the gap": ["HSE06", "HISS", "TASK", "r²SCAN"]}, "in_HSE06": {"both_charges_can_be_the_lowest": true, "mass_weighted_distortion_angstrom_root_u": 9.0, "note": "The two charges differ in their bonds, so the distortion and any relaxation energy include that rebonding, which may have a barrier.", "from the edges of Ge, eV": {"over_valence": 0.33, "under_conduction": 0.34}, "from the edges of amorphous GeO₂, eV": {"over_valence": 3.61, "under_conduction": 1.58}, "at the fixed atoms of charge 0": {"vertical_level_eV": 0.85, "relaxation_energy_eV": 0.52}, "at the fixed atoms of charge −1": {"vertical_level_eV": -0.09, "relaxation_energy_eV": 0.42}, "eV in a cell of twice the area": 0.33}}], "U = E(q+1) + E(q−1) − 2E(q), in eV, by q": {"0": {"HSE06": 0.0, "HISS": 0.25, "TASK": 0.49, "r²SCAN": -0.05}}, "charge_states": [{"charge": "+1", "formation_energy_eV": {"HSE06": 0.86, "HISS": 0.81, "r²SCAN": 0.98}, "in_HSE06": {"net_spin_moment_mu_B": 0, "atoms": [{"atom": "H188", "bonds_angstrom": {"Ge78": 1.565}, "iao_charge": -0.1}, {"atom": "Ge78", "bonds_angstrom": {"H188": 1.565, "Ge83": 2.475, "Ge82": 2.482, "Ge69": 2.514}, "bond_angles_degrees": [93.1, 104.0, 104.5, 111.5, 112.7, 125.0], "iao_charge": 0.08, "iao_charge_in_the_clean_stack": -0.07}, {"atom": "Ge84", "bonds_angstrom": {"O160": 1.767, "O145": 2.114, "Ge75": 2.487, "Ge76": 2.591}, "bond_angles_degrees": [93.9, 101.6, 103.2, 108.4, 114.9, 128.9], "iao_charge": 0.79, "iao_charge_in_the_clean_stack": 0.54}], "new_bonds_angstrom": {"Ge78–H188": 1.57, "Ge84–O145": 2.11}, "broken_bonds_angstrom": {"Ge78–Ge84": 3.48}, "largest_move_of_a_host_atom_angstrom": {"within 5 Å": 0.97, "beyond": 0.22}, "included_correction_for_periodic_images_eV": 0.06, "near_atoms_angstrom": {"Ge78": [-0.06, 0.01, 1.2], "Ge69": [-0.06, 0.12, -1.31], "H188": [-0.03, 1.57, 1.36], "Ge83": [2.12, -1.01, 1.76], "Ge82": [-2.27, -0.96, 1.78], "Ge55": [-0.01, -2.12, -2.3], "Ge59": [1.88, 1.39, -2.2], "Ge56": [-2.0, 1.39, -2.17], "Ge79": [-2.07, -3.17, 0.82], "Ge77": [2.04, -3.27, 0.93], "Ge74": [3.94, 0.33, 0.85], "Ge68": [1.99, -3.28, -1.5], "Ge84": [-0.22, 3.18, 2.62], "Ge70": [-2.04, -3.24, -1.57], "O160": [-0.52, 1.85, 3.75], "Ge73": [-4.09, 0.39, 0.96], "Ge65": [3.93, 0.26, -1.55], "Ge64": [-4.07, 0.3, -1.47], "Ge76": [1.92, 3.71, 1.27], "Ge75": [-2.19, 3.86, 1.27], "O145": [-0.15, 4.65, 4.14]}}, "change of HSE06's formation energy in a cell of twice the area, eV": 0.03, "higher_forms_without_the_electronic_search": {"HSE06": [{"eV_higher": 0.16, "net_spin_moment_mu_B": 0, "new_bonds_angstrom": {"Ge69–H188": 1.69, "Ge78–H188": 1.74}, "broken_bonds_angstrom": {"Ge69–Ge78": 3.41}}], "r²SCAN": [{"eV_higher": 0.09, "net_spin_moment_mu_B": 0, "new_bonds_angstrom": {"Ge69–H188": 1.58, "Ge78–O160": 1.99}, "broken_bonds_angstrom": {"Ge69–Ge78": 3.8}}, {"eV_higher": 0.13, "net_spin_moment_mu_B": 0, "new_bonds_angstrom": {"Ge69–H188": 1.7, "Ge78–H188": 1.75}, "broken_bonds_angstrom": {"Ge69–Ge78": 3.42}}, {"eV_higher": 0.26, "net_spin_moment_mu_B": 0, "new_bonds_angstrom": {"Ge73–H188": 1.64, "Ge82–H188": 1.69}, "broken_bonds_angstrom": {"Ge73–Ge82": 3.19}}, {"eV_higher": 0.36, "net_spin_moment_mu_B": 0, "new_bonds_angstrom": {"Ge56–H188": 1.68, "Ge69–H188": 1.66}, "broken_bonds_angstrom": {"Ge56–Ge69": 3.31}}, {"eV_higher": 0.4, "net_spin_moment_mu_B": 0, "new_bonds_angstrom": {"Ge58–H188": 1.67, "Ge64–H188": 1.67}, "broken_bonds_angstrom": {"Ge58–Ge64": 3.32}}]}}, {"charge": "0", "formation_energy_eV": {"HSE06": 1.19, "HISS": 1.2, "r²SCAN": 1.17}, "in_HSE06": {"net_spin_moment_mu_B": 1, "atoms": [{"atom": "H188", "bonds_angstrom": {"Ge69": 1.556}, "iao_charge": -0.08}, {"atom": "Ge84", "bonds_angstrom": {"Ge75": 2.429, "Ge76": 2.436, "Ge78": 2.457}, "bond_angles_degrees": [112.6, 116.9, 121.6], "iao_charge": -0.02, "iao_charge_in_the_clean_stack": 0.54}, {"atom": "Ge69", "bonds_angstrom": {"H188": 1.556, "Ge56": 2.447, "Ge55": 2.449, "Ge59": 2.455}, "bond_angles_degrees": [99.3, 109.2, 110.9, 111.7, 112.5, 112.9], "iao_charge": 0.07, "iao_charge_in_the_clean_stack": -0.01}, {"atom": "Ge78", "bonds_angstrom": {"O160": 1.787, "Ge84": 2.457, "Ge82": 2.555, "Ge83": 2.568}, "bond_angles_degrees": [94.1, 108.3, 111.2, 111.4, 111.6, 118.9], "iao_charge": 0.48, "iao_charge_in_the_clean_stack": -0.07}, {"atom": "O160", "bonds_angstrom": {"Ge106": 1.74, "Ge78": 1.787}, "bond_angles_degrees": [133.4], "iao_charge": -0.81, "iao_charge_in_the_clean_stack": -0.82}], "new_bonds_angstrom": {"Ge69–H188": 1.56, "Ge78–O160": 1.79}, "broken_bonds_angstrom": {"Ge69–Ge78": 4.06, "Ge84–O160": 3.14}, "largest_move_of_a_host_atom_angstrom": {"within 5 Å": 1.33, "beyond": 0.76}, "hirshfeld_spins": {"Ge84": 0.49}, "hyperfine_couplings_MHz": [{"atom": "Ge84", "isotope": "Ge-73", "isotropic": -95.5, "principal_values": [-148.8, -69.1, -68.7]}, {"atom": "H188", "isotope": "H-1", "isotropic": 23.5, "principal_values": [19.8, 21.2, 29.3]}, {"atom": "Ge55", "isotope": "Ge-73", "isotropic": -20.4, "principal_values": [-23.9, -18.8, -18.6]}, {"atom": "Ge78", "isotope": "Ge-73", "isotropic": -14.8, "principal_values": [-17.9, -13.6, -13.0]}], "localised_orbitals": [{"eV": -0.3, "spin": "up", "filling": 1.0, "share_on_the_near_atoms": 0.59, "largest_shares": {"Ge84": 0.38}}], "included_correction_for_periodic_images_eV": 0.0, "near_atoms_angstrom": {"H188": [0.0, 0.0, 0.0], "Ge69": [-0.03, 0.29, -1.53], "Ge78": [-0.11, 0.45, 2.53], "Ge84": [-0.01, 2.49, 1.16], "Ge83": [2.02, -0.91, 2.1], "Ge55": [0.01, -2.01, -2.37], "Ge82": [-2.21, -0.91, 2.03], "Ge59": [1.97, 1.52, -2.26], "Ge56": [-2.02, 1.52, -2.22], "Ge79": [-1.97, -3.08, 0.88], "Ge77": [1.99, -3.1, 0.97], "Ge70": [-2.01, -3.1, -1.53], "Ge68": [1.99, -3.15, -1.47], "Ge74": [3.88, 0.38, 1.0], "Ge73": [-4.03, 0.44, 1.08], "Ge65": [3.94, 0.34, -1.44], "Ge64": [-4.04, 0.39, -1.38], "O160": [-0.27, 1.34, 4.07], "Ge76": [2.02, 3.82, 0.99], "Ge75": [-2.03, 3.85, 1.07], "Ge106": [-1.41, 1.28, 5.38]}}, "change of HSE06's formation energy in a cell of twice the area, eV": -0.04, "higher_forms_without_the_electronic_search": {"HSE06": [{"eV_higher": 0.18, "net_spin_moment_mu_B": 1, "new_bonds_angstrom": {"Ge69–Ge84": 2.49, "Ge69–H188": 1.56, "Ge78–O160": 1.78}, "broken_bonds_angstrom": {"Ge55–Ge69": 3.32, "Ge69–Ge78": 3.6, "Ge84–O160": 3.22}}], "r²SCAN": [{"eV_higher": 0.14, "net_spin_moment_mu_B": 1, "new_bonds_angstrom": {"Ge69–Ge84": 2.49, "Ge69–H188": 1.56, "Ge78–O160": 1.79}, "broken_bonds_angstrom": {"Ge55–Ge69": 3.33, "Ge69–Ge78": 3.62, "Ge84–O160": 3.21}}, {"eV_higher": 0.22, "net_spin_moment_mu_B": 1, "new_bonds_angstrom": {"Ge69–H188": 1.59}, "broken_bonds_angstrom": {"Ge69–Ge78": 3.85}}, {"eV_higher": 0.29, "net_spin_moment_mu_B": 1, "new_bonds_angstrom": {"Ge78–H188": 1.58, "Ge84–H188": 1.92}, "broken_bonds_angstrom": {"Ge78–Ge84": 3.35}}, {"eV_higher": 0.62, "net_spin_moment_mu_B": 1, "new_bonds_angstrom": {"Ge69–H188": 1.64}}, {"eV_higher": 0.75, "net_spin_moment_mu_B": 1, "new_bonds_angstrom": {"Ge82–H188": 1.72}}, {"eV_higher": 0.81, "net_spin_moment_mu_B": 1, "new_bonds_angstrom": {"Ge56–H188": 1.62, "Ge69–Ge84": 2.66, "Ge69–H188": 1.74, "Ge78–O160": 1.79}, "broken_bonds_angstrom": {"Ge56–Ge69": 3.31, "Ge69–Ge78": 3.51, "Ge84–O160": 3.14}}]}}, {"charge": "−1", "formation_energy_eV": {"HSE06": 1.52, "HISS": 1.82, "r²SCAN": 1.31}, "in_HSE06": {"net_spin_moment_mu_B": 0, "atoms": [{"atom": "H188", "bonds_angstrom": {"Ge69": 1.566}, "iao_charge": -0.08}, {"atom": "Ge55", "bonds_angstrom": {"Ge46": 2.428, "Ge70": 2.469, "Ge68": 2.488}, "bond_angles_degrees": [100.4, 101.1, 103.0], "iao_charge": -0.18, "iao_charge_in_the_clean_stack": 0.0}, {"atom": "Ge69", "bonds_angstrom": {"H188": 1.566, "Ge56": 2.442, "Ge59": 2.45, "Ge84": 2.493}, "bond_angles_degrees": [91.3, 105.4, 105.5, 110.5, 119.3, 120.4], "iao_charge": 0.07, "iao_charge_in_the_clean_stack": -0.01}, {"atom": "Ge78", "bonds_angstrom": {"O160": 1.79, "Ge84": 2.452, "Ge82": 2.563, "Ge83": 2.575}, "bond_angles_degrees": [99.4, 107.5, 108.8, 110.3, 111.7, 118.6], "iao_charge": 0.47, "iao_charge_in_the_clean_stack": -0.07}, {"atom": "Ge84", "bonds_angstrom": {"Ge75": 2.449, "Ge78": 2.452, "Ge76": 2.454, "Ge69": 2.493}, "bond_angles_degrees": [90.9, 107.9, 109.0, 110.4, 115.8, 120.2], "iao_charge": -0.06, "iao_charge_in_the_clean_stack": 0.54}, {"atom": "O160", "bonds_angstrom": {"Ge106": 1.734, "Ge78": 1.79}, "bond_angles_degrees": [132.9], "iao_charge": -0.81, "iao_charge_in_the_clean_stack": -0.82}], "new_bonds_angstrom": {"Ge69–Ge84": 2.49, "Ge69–H188": 1.57, "Ge78–O160": 1.79}, "broken_bonds_angstrom": {"Ge55–Ge69": 2.98, "Ge69–Ge78": 3.52, "Ge84–O160": 3.26}, "largest_move_of_a_host_atom_angstrom": {"within 5 Å": 1.36, "beyond": 0.79}, "localised_orbitals": [{"eV": -0.07, "spin": "both", "filling": 1.0, "share_on_the_near_atoms": 0.56, "largest_shares": {"Ge55": 0.23, "Ge84": 0.07, "Ge46": 0.06, "Ge68": 0.05}}], "included_correction_for_periodic_images_eV": 0.02, "near_atoms_angstrom": {"H188": [-0.01, -0.31, -0.05], "Ge69": [-0.03, 0.97, -0.95], "Ge78": [-0.1, 0.51, 2.54], "Ge84": [-0.01, 2.45, 1.05], "Ge55": [0.01, -1.66, -2.35], "Ge83": [2.0, -0.91, 2.09], "Ge82": [-2.18, -0.91, 2.03], "Ge59": [1.98, 1.57, -2.22], "Ge56": [-2.04, 1.58, -2.19], "Ge79": [-1.96, -3.06, 0.84], "Ge77": [1.99, -3.08, 0.92], "Ge70": [-1.92, -3.0, -1.59], "Ge68": [1.89, -3.07, -1.53], "Ge74": [3.88, 0.38, 1.0], "Ge73": [-4.02, 0.44, 1.08], "Ge65": [3.94, 0.34, -1.44], "Ge64": [-4.04, 0.42, -1.39], "O160": [-0.24, 1.35, 4.12], "Ge76": [2.01, 3.83, 0.95], "Ge75": [-2.01, 3.86, 1.02], "Ge46": [-0.02, -2.11, -4.73], "Ge106": [-1.43, 1.28, 5.38]}}, "change of HSE06's formation energy in a cell of twice the area, eV": -0.04, "higher_forms_without_the_electronic_search": {"HSE06": [{"eV_higher": 0.28, "net_spin_moment_mu_B": 0, "new_bonds_angstrom": {"Ge69–H188": 1.55, "Ge78–O160": 1.83}, "broken_bonds_angstrom": {"Ge69–Ge78": 4.06, "Ge84–O160": 3.2}}], "r²SCAN": [{"eV_higher": 0.17, "net_spin_moment_mu_B": 0, "new_bonds_angstrom": {"Ge69–H188": 1.55, "Ge78–O160": 1.83}, "broken_bonds_angstrom": {"Ge69–Ge78": 4.08, "Ge84–O160": 3.22}}, {"eV_higher": 0.29, "net_spin_moment_mu_B": 0, "new_bonds_angstrom": {"Ge69–H188": 1.64}}, {"eV_higher": 0.44, "net_spin_moment_mu_B": 0, "new_bonds_angstrom": {"Ge58–H188": 1.65}}, {"eV_higher": 0.5, "net_spin_moment_mu_B": 0, "new_bonds_angstrom": {"Ge78–H188": 1.63}, "broken_bonds_angstrom": {"Ge78–Ge83": 2.96}}, {"eV_higher": 0.72, "net_spin_moment_mu_B": 0, "new_bonds_angstrom": {"Ge78–H188": 1.65}, "broken_bonds_angstrom": {"Ge69–Ge78": 3.62}}, {"eV_higher": 0.96, "net_spin_moment_mu_B": 0, "new_bonds_angstrom": {"Ge78–H188": 1.55}, "broken_bonds_angstrom": {"Ge69–Ge78": 4.27}}]}}], "agreement_of_the_functionals": {"formation_energies_of_one_sign": "3 of 3"}, "run_times": ["r²SCAN relaxation in our DFT code (187 atoms): 116 s on 16 vCPUs (AMD EPYC).", "search of the defect's forms with the learned potential PET-MAD, 2 runs (188 atoms): 224 to 275 s each on 16 vCPUs (AMD EPYC, Intel Xeon).", "r²SCAN single point with a search for lower states in our DFT code (187 atoms): 158 s on 16 vCPUs (AMD EPYC).", "r²SCAN rough single points on the proposed forms in our DFT code, 6 runs (188 atoms): 49 to 170 s each on 16 vCPUs (AMD EPYC, AMD EPYC 9755, Intel Xeon 6975P-C).", "r²SCAN relaxation in our DFT code, 30 runs (187 to 188 atoms): 12 to 27 s each on one H100.", "relaxations with a learned potential, and not DFT, 6 runs (188 atoms): 5 to 12 s each on one shared H100.", "r²SCAN single point with a search for lower states in our DFT code, 4 runs (188 atoms): 12 to 15 s each on one H100.", "HSE06 relaxation in our DFT code (187 atoms): 456 s on 16 vCPUs (AMD EPYC).", "HSE06 single point with a search for lower states in our DFT code, 7 runs (187 to 188 atoms): 40 to 44 s each on one H100.", "HSE06 relaxation in our DFT code, 9 runs (188 to 375 atoms): 19 to 115 s each on one H100.", "HISS single point with a search for lower states in our DFT code, 3 runs (188 atoms): 56 s each on one H100.", "HISS single point with a search for lower states in our DFT code (187 atoms): 71 s on one H200.", "TASK single point with a search for lower states in our DFT code, 3 runs (188 atoms): 13 to 16 s each on one H100.", "TASK single point with a search for lower states in our DFT code (187 atoms): 157 s on 16 vCPUs (AMD EPYC).", "HSE06 relaxation in our DFT code (374 atoms): 2,540 s on 60 vCPUs (Intel Xeon)."]}